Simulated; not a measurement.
{"formula": "Zn2SnGeP4", "space_group": "I-4", "property": "second-order optical susceptibility", "method": {"name": "r²SCAN perturbation theory to third order, for the electrons at low frequency with the ions held", "program": "The DFT code, with our own scripts for the figures over directions", "known_error": "In our tests on CdTe, ZnGeP₂, GaAs and ZnO, whose gaps in r²SCAN are under 1.5 eV, the largest entries were 1.2, 1.2, 1.35 and 3.2 times those measured with infrared light (ZnO's by Zu et al., arXiv:2304.14532), and a smaller entry was far rougher."}, "notes": ["The response has local fields but no excitons, and keeps r²SCAN's own gap, which is about 1.4 eV on its k-mesh, though a mesh can miss the band edges.", "d is half of χ⁽²⁾, in Voigt's notation with x, y and z along a, b and c. Symmetry, and Kleinman's at low frequency, gives the entries that aren't listed, and all change sign in the inverted crystal.", "A powder's d is Kurtz and Perry's root mean square over orientations, which ignores phase matching. The largest d is a size, without its sign.", "The values leave out spin–orbit coupling.", "The remaining notes are on the crystal's structure and ground state.", "The gap in r²SCAN is typically 20 to 30% too narrow, by our tests."], "structure": {"cell": {"a": 5.548, "c": 11.036}, "sites": [["Zn", "2a", 0, 0, 0], ["Zn", "2c", 0, 0.5, 0.25], ["Sn", "2b", 0, 0, 0.5], ["Ge", "2d", 0, 0.5, 0.75], ["P", "8g", 0.2349, 0.2417, 0.8694]], "relaxed_in": "r²SCAN", "starting_structure": "a calculated one from the Open Quantum Materials Database"}, "values": {"powder_d_pm_per_V": 69.8, "largest_d_with_pump_and_harmonic_polarised_alike_pm_per_V": 95.3, "light_polarised_for_that_d": "at θ = 55° from z and φ = 41° from x", "d_pm_per_V": {"d14": -81.6, "d31": -12.5}, "refractive_indices_for_light_polarised": {"across c": 3.246, "along c": 3.266}, "miller_ratio_pm_per_V": 0.079}, "ground_state": {"method": "r²SCAN", "program": "dft", "energy_above_hull_meV_per_atom": 7, "magnetic_order": "none"}, "notes_on_the_results": {"notes": ["Miller's ratio is the powder's d over the cube of the mean linear susceptibility. The run bounds its own numerical error at 0.07 pm/V in an entry of d."]}, "run_times": {"this_property": ["r²SCAN DFPT Raman tensors and χ⁽²⁾ with their ground state (8 atoms, 4×4×4 k-mesh, 8×8×8 k-mesh for the density and further k-points of its own for the field's response): 6.1 min on 16 vCPUs (AMD EPYC)."]}}